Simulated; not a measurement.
{"formula": "MgCr2O4", "space_group": "Cmcm", "property": "the elastic constants, and the bulk, shear and Young's moduli", "method": {"name": "small strains, starting from the crystal as relaxed in r²SCAN+D4", "program": "our DFT code", "run_in": "r²SCAN+D4", "as_run": ["Our DFT code strained the relaxed crystal, in r²SCAN+D4."], "in_general": "The cell is strained slightly along each independent direction, its atoms are relaxed, and the elastic constants are read from the stresses, in the ground state's own method and magnetic order. The moduli are Hill's means for a dense polycrystal at 0 K. They say how a perfect crystal gives at first, and nothing of when it yields or breaks. Our DFT code, VASP or ABINIT gives the forces and stresses, and our own scripts fit the constants to them. Outside our DFT code they also relax the atoms, and they correct VASP's stress for its cutoff."}, "notes": ["Our DFT code strained the relaxed crystal, in r²SCAN+D4."], "values": {"bulk_modulus_in_GPa": 208, "shear_modulus_in_GPa": 108, "Young's_modulus_in_GPa": 277}, "structure": {"cell": {"a": 2.835, "b": 9.464, "c": 9.649}, "sites": [["Mg", "4c", 0, 0.1131, 0.25], ["Cr", "8f", 0, 0.3677, 0.0714], ["O", "4a", 0, 0, 0], ["O", "4c", 0, 0.4619, 0.25], ["O", "8f", 0, 0.2718, 0.6144]], "relaxed_in": "r²SCAN+D4", "starting_structure": "a calculated one from the Materials Project"}, "notes_on_the_results": {"notes": ["Elastic constants in GPa (atoms relaxed under strains of about 1%, x along a and y in the plane of a and b, averaged over magnetic domains): C₁₁ = 400, C₁₂ = 127, C₁₃ = 79.6, C₂₂ = 381, C₂₃ = 144, C₃₃ = 393, C₄₄ = 134, C₅₅ = 47.7, C₆₆ = 135.", "A polycrystal, by Hill's mean: bulk modulus 208 GPa, shear modulus 108 GPa, Young's modulus 277 GPa, Poisson's ratio 0.28.", "A scan of these strained cells with the program dftd4 found no sharp step in D4."]}, "run_times": {"this_calculation": ["Our DFT code, r²SCAN+D4 relaxation in a fixed cell for the elastic constants, 9 runs (28 atoms, 90 k-points, spin-polarised): from 12 s (2 steps) to 45 s (5 steps) on 16 vCPUs, summing to 3.8 min.", "dftd4, D4 dispersion coefficients under strain (28 atoms): 3 s on 4 vCPUs (AMD EPYC).", "Together these used 61 vCPU-minutes."]}}